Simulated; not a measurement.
{"series": "CCHCHCHCHC* + O* → CCHCHCHCC* + OH*, on the clean faces of conductors", "what_changes": "the face", "about": "These values are gathered from the members' own records, and the series may have further members that aren't given here. A pair of members is compared in the methods that have both. The methods disagree on it if two put it in opposite orders, each by more than any stated margin, and it's otherwise too close to tell if one is within that margin. Signs are counted likewise. A percentage is null where the mean size is within the margin. Agreement between methods doesn't show that they're right.", "quantities": [{"quantity": "the reaction's energy, in eV", "methods_and_checks": ["Plane-wave PAW DFT. rev-vdW-DF2 made the structures and vibrations, from starts that learned potentials proposed, and r²SCAN+rVV10, optB88-vdW and RPBE are single points on those structures. optB88-vdW is close kin to rev-vdW-DF2, so their agreement shows little, and RPBE has no dispersion, so it binds large fragments too weakly. A star marks what is adsorbed. Each fragment is alone in its cell on a clean face, where a film that grows is crowded and rough. Energies are electronic, with no zero-point energy unless they say so. Against 9 binding energies of H, O and small molecules on Ru, Rh and Ir, derived from measurements, the mean absolute error was 0.33 eV (29% of the mean size) in rev-vdW-DF2, 0.49 (43%) in r²SCAN+rVV10, 0.33 (29%) in optB88-vdW and 0.29 (25%) in RPBE. In rev-vdW-DF2, all of them were too strong. RPBE's error is mostly that of NH₃ and two alkanes, which it binds too weakly or not at all. In rev-vdW-DF2, 7 differences between them of over 0.2 eV (0.61 on average) were 25% off, and 100% had the right sign. So rev-vdW-DF2 missed our pass mark (0.2 eV and 25%, with differences under 50% off and 85% right in sign). Trends between faces are barely tested. No measured case had a halogen, a precursor or a large ligand, or was on Mo or a compound."], "members": [{"member": "Ir(100)", "rev-vdW-DF2": -0.36, "r²SCAN+rVV10": -0.5, "optB88-vdW": -0.35, "RPBE": -0.35}, {"member": "Ir(111)", "rev-vdW-DF2": 0.73, "r²SCAN+rVV10": 0.84, "optB88-vdW": 0.59, "RPBE": 0.32}], "agreement": {"margin": 0.05, "all methods but RPBE": {"on_each_member's_sign": {"agree": 2, "disagree": 0}, "on_each_pair's_order": {"agree": 1, "disagree": 0}}, "all methods": {"on_each_member's_sign": {"agree": 2, "disagree": 0}, "on_each_pair's_order": {"agree": 1, "disagree": 0}}, "r²SCAN+rVV10 against rev-vdW-DF2": {"on_each_member's_sign": {"agree": 2, "disagree": 0}, "on_each_pair's_order": {"agree": 1, "disagree": 0}, "mean_difference": -0.015, "mean_absolute_difference_as_percent_of_the_mean_size": 22.9, "mean_absolute_difference_in_changes_between_members_as_percent_of_their_mean_size": 22.9}, "optB88-vdW against rev-vdW-DF2": {"on_each_member's_sign": {"agree": 2, "disagree": 0}, "on_each_pair's_order": {"agree": 1, "disagree": 0}, "mean_difference": -0.065, "mean_absolute_difference_as_percent_of_the_mean_size": 13.8, "mean_absolute_difference_in_changes_between_members_as_percent_of_their_mean_size": 13.8}, "RPBE against rev-vdW-DF2": {"on_each_member's_sign": {"agree": 2, "disagree": 0}, "on_each_pair's_order": {"agree": 1, "disagree": 0}, "mean_difference": -0.2, "mean_absolute_difference_as_percent_of_the_mean_size": 38.5, "mean_absolute_difference_in_changes_between_members_as_percent_of_their_mean_size": 38.5}}}, {"quantity": "the barrier, as the rise from the reactants to the highest of them, the top and the products, in eV", "methods_and_checks": ["Plane-wave PAW DFT. rev-vdW-DF2 made the structures and vibrations, from starts that learned potentials proposed, and r²SCAN+rVV10, optB88-vdW and RPBE are single points on those structures. optB88-vdW is close kin to rev-vdW-DF2, so their agreement shows little, and RPBE has no dispersion, so it binds large fragments too weakly. A star marks what is adsorbed. Each fragment is alone in its cell on a clean face, where a film that grows is crowded and rough. Energies are electronic, with no zero-point energy unless they say so. Against 15 barriers of small molecules on Ru, Rh, Ir and NiAl, derived from measurements (three are those of functionals that match molecular beams, one of them RPBE), the mean absolute error was 0.41 eV (46% of the mean size) in rev-vdW-DF2, 0.50 (55%) in r²SCAN+rVV10, 0.35 (39%) in optB88-vdW and 0.16 (18%) in RPBE. On average rev-vdW-DF2 put the 7 from the gas 0.56 eV (77%) too low, the 5 splittings on the surface 0.29 eV (31%) too low and the 3 recombinations 0.28 eV (22%) too high. In rev-vdW-DF2, 29 differences between them of over 0.2 eV (0.87 on average) were 58% off, and 86% had the right sign. So rev-vdW-DF2 missed our pass mark (0.2 eV and 25%, with differences under 50% off and 85% right in sign). RPBE met it. Trends between faces are barely tested. No measured case had a halogen, a precursor or a large ligand, or was on Mo or a silicide."], "members": [{"member": "Ir(100)", "rev-vdW-DF2": 1.31, "r²SCAN+rVV10": 1.45, "optB88-vdW": 1.19, "RPBE": 1.1}, {"member": "Ir(111)", "rev-vdW-DF2": 1.81, "r²SCAN+rVV10": 2.01, "optB88-vdW": 1.76, "RPBE": 1.64}], "agreement": {"margin": 0.05, "all methods but RPBE": {"on_each_member's_sign": {"agree": 2, "disagree": 0}, "on_each_pair's_order": {"agree": 1, "disagree": 0}}, "all methods": {"on_each_member's_sign": {"agree": 2, "disagree": 0}, "on_each_pair's_order": {"agree": 1, "disagree": 0}}, "r²SCAN+rVV10 against rev-vdW-DF2": {"on_each_member's_sign": {"agree": 2, "disagree": 0}, "on_each_pair's_order": {"agree": 1, "disagree": 0}, "mean_difference": 0.17, "mean_absolute_difference_as_percent_of_the_mean_size": 10.9, "mean_absolute_difference_in_changes_between_members_as_percent_of_their_mean_size": 12.0}, "optB88-vdW against rev-vdW-DF2": {"on_each_member's_sign": {"agree": 2, "disagree": 0}, "on_each_pair's_order": {"agree": 1, "disagree": 0}, "mean_difference": -0.085, "mean_absolute_difference_as_percent_of_the_mean_size": 5.4, "mean_absolute_difference_in_changes_between_members_as_percent_of_their_mean_size": 14.0}, "RPBE against rev-vdW-DF2": {"on_each_member's_sign": {"agree": 2, "disagree": 0}, "on_each_pair's_order": {"agree": 1, "disagree": 0}, "mean_difference": -0.19, "mean_absolute_difference_as_percent_of_the_mean_size": 12.2, "mean_absolute_difference_in_changes_between_members_as_percent_of_their_mean_size": 8.0}}}]}